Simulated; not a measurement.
{"formula": "Ba2ScHO3", "space_group": "I4mm", "property": "elastic stiffness", "method": {"name": "r²SCAN, from the stresses under strains of about 1% with the atoms relaxed, at 0 K", "program": "dft", "known_error": "In our tests of r²SCAN on semiconductors and insulators without moments, the bulk modulus was typically 6% from the measured one (167 crystals), and the shear modulus 4%, mostly too high (57)."}, "notes": ["The constants are the independent ones, in Voigt's notation, with x along a and y in the plane of a and b.", "The first three moduli are a polycrystal's, as Hill's means of Reuss's and Voigt's bounds, and they give the sound speeds and the Debye temperature. The hydrostatic bulk modulus is a single crystal's, in the limit of zero pressure. The minimum conductivity is Cahill's estimate of what vibrations alone would carry in the same solid fully disordered, at high temperature, and isn't the crystal's.", "An elastically stable crystal can still have unstable vibrations.", "The remaining notes are on the crystal's structure and ground state.", "The gap in r²SCAN is typically 20 to 30% too narrow, by our tests."], "caution": "The crystal's structure or ground state is in some doubt; see the notes after the results.", "values": {"bulk_modulus_GPa": 81.0, "shear_modulus_GPa": 43.5, "young_modulus_GPa": 111, "poisson_ratio": 0.27, "elastically_stable": true, "elastic_constants_GPa": {"C11": 162, "C12": 57.1, "C13": 46.2, "C33": 117, "C44": 31.4, "C66": 67.6}, "density_g_per_cm3": 5.22, "hydrostatic_bulk_modulus_GPa": 79.7, "bulk_modulus_bounds_GPa": [79.7, 82.3], "shear_modulus_bounds_GPa": [41.5, 45.6], "universal_anisotropy_index": 0.53, "bulk_over_shear_modulus": 1.86, "young_moduli_along_x_y_z_GPa": [134, 134, 97.7], "linear_compressibilities_along_x_y_z_per_TPa": [3.31, 3.31, 5.93], "longitudinal_sound_speed_km_per_s": 5.16, "transverse_sound_speed_km_per_s": 2.89, "mean_sound_speed_km_per_s": 3.21, "debye_temperature_K": 374, "minimum_lattice_thermal_conductivity_W_per_m_K": 0.93}, "structure": {"cell": {"a": 4.154, "c": 13.579}, "sites": [["Ba", "2a", 0, 0, 0], ["Ba", "2a", 0, 0, 0.2732], ["Sc", "2a", 0, 0, 0.6243], ["O", "2a", 0, 0, 0.4756], ["O", "4b", 0, 0.5, 0.1433], ["H", "2a", 0, 0, 0.7999]], "relaxed_in": "r²SCAN", "starting_structure": "a calculated one, made by putting other elements into a structure from the Materials Project or the Crystallography Open Database and relaxing it with the learned potential PET-OMat"}, "ground_state": {"method": "r²SCAN", "program": "dft", "energy_above_hull_meV_per_atom": 12, "magnetic_order": "none"}, "notes_on_the_results": {"notes": ["The remaining notes are on the crystal's structure and ground state.", "The crystal lies 12 meV per atom above another structure of this formula, one built by analogy with a form of Ba₂ScO₃F, in space group P4/nmm."]}, "run_times": {"this_property": ["r²SCAN relaxation in a fixed cell for the elastic constants, 5 runs (7 atoms, 147 k-points): from 12 s (2 steps) to 48 s (5 steps) on 4 vCPUs (Intel Xeon), summing to 3.2 min."]}}